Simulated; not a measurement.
{"formula": "GaTaO4", "space_group": "Cmmm", "property": "Raman spectrum", "method": {"name": "harmonic modes at Γ, from force constants, Born charges and Raman tensors by perturbation theory in r²SCAN, with Placzek's formula for a powder's areas at 532 nm and 300 K, off resonance", "program": "The DFT code, with our own scripts for the modes, their symmetries and their areas", "known_error": "In our tests on 40 insulators, half of 110 measured Raman lines were met within 1.4%, and nine in ten within 7%; the line of largest area was the one that is measured strongest in 8 of 10 crystals (whose spectra we took from memory), and no efficiency was set against a measured one."}, "notes": ["Strongest means of largest area. Widths aren't calculated, and a narrow line may stand taller.", "Only a few kinds of bond are examined in naming a mode's motion, so it may also stretch others.", "The values leave out spin–orbit coupling.", "The remaining notes are on the crystal's structure and ground state.", "The gap in r²SCAN is typically 20 to 30% too narrow, by our tests."], "caution": "Some of these results are doubtful; see the notes after them.", "values": {"lines_allowed_by_symmetry": 6, "strongest_line_cm-1": 643, "strongest_line_percent_of_area": 29, "strongest_line_efficiency_1e-9_per_cm_per_sr": 100, "total_efficiency_1e-9_per_cm_per_sr": 360, "lines": [{"frequency_cm-1": 146, "symmetry": "B1g", "area_percent_of_strongest": "<1", "kinetic_energy_and_motion": "O 100%"}, {"frequency_cm-1": 376, "symmetry": "B2g", "area_percent_of_strongest": 72, "kinetic_energy_and_motion": "O 100%; stretches Ga–O"}, {"frequency_cm-1": 435, "symmetry": "B1g", "area_percent_of_strongest": 30, "kinetic_energy_and_motion": "O 100%"}, {"frequency_cm-1": 541, "symmetry": "B3g", "area_percent_of_strongest": 60, "kinetic_energy_and_motion": "O 100%; stretches Ta–O"}, {"frequency_cm-1": 643, "symmetry": "Ag", "area_percent_of_strongest": 100, "kinetic_energy_and_motion": "O 100%; stretches Ta–O and Ga–O"}, {"frequency_cm-1": 838, "symmetry": "Ag", "area_percent_of_strongest": 79, "kinetic_energy_and_motion": "O 100%; stretches Ta–O and Ga–O"}], "optical_modes_by_where_symmetry_allows_them": {"Raman": "2Ag + 2B1g + B2g + B3g", "infrared": "3B1u + 3B2u + 3B3u"}, "mean_electronic_permittivity": 4.68}, "structure": {"cell": {"a": 6.472, "b": 6.667, "c": 3.025}, "sites": [["Ga", "2a", 0, 0, 0], ["Ta", "2c", 0.5, 0, 0.5], ["O", "4h", 0.1956, 0, 0.5], ["O", "4i", 0, 0.3061, 0]], "relaxed_in": "r²SCAN", "starting_structure": "a calculated one from the Alexandria database"}, "ground_state": {"method": "r²SCAN", "program": "dft", "energy_above_hull_meV_per_atom": 30, "magnetic_order": "none"}, "notes_on_the_results": {"notes": ["The line at 838 cm⁻¹ is 79% as strong as the strongest, so the calculation's error could make them change places.", "In the vibration at 643 cm⁻¹, with the largest move of an atom taken as 0.1 Å, the first-order changes of length include −0.06 to +0.07 Å for Ta–O (1.97 to 1.99 Å long) and −0.04 to +0.10 Å for Ga–O (1.97 to 2.04 Å long, and changing most at 2.04).", "For the three strongest lines, the sites with at least 15% of the kinetic energy are: O2 (68%) and O1 (32%) in the Ag line at 643 cm⁻¹; O1 (68%) and O2 (32%) in the Ag line at 838 cm⁻¹; O1 (100%) in the B2g line at 376 cm⁻¹. An element's sites are numbered in the structure's order.", "With a least direct gap of only 2.54 eV in r²SCAN, the Raman strengths are rough, and in our test a gap of 1.2 eV gave ZnO the wrong strongest line. They grow fast as a gap narrows, so any error in the gap shows in them, and a laser of 2.33 eV that is near the real gap, or above it, gives other strengths, by resonance.", "A separate calculation of its harmonic spectrum, by frozen waves, found no imaginary mode at its own wavevectors.", "The remaining notes are on the crystal's structure and ground state.", "The crystal lies 30 meV per atom above another structure of this formula, one built by analogy with a form of InTaO₄, in space group P2/c."]}, "run_times": {"this_property": ["r²SCAN DFPT Γ-point phonons, permittivity and Born charges with their ground state (6 atoms, 216 k-points, further k-points of its own for the field's response): 13 s on 16 vCPUs (AMD EPYC).", "r²SCAN DFPT Raman tensors and χ⁽²⁾ with their ground state (6 atoms, 200 k-points, further k-points of its own for the field's response): 29 s on 16 vCPUs (Intel Xeon).", "Together these used 11 vCPU-minutes."]}}